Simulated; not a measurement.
{"material": "amorphous Ta₆₅Zr₂₉La₆ oxide", "family": "amorphous high-κ oxides", "design": {"base": "Ta", "second": "Zr", "second_percent": 29, "third": "La", "third_percent": 6, "fourth": null, "fourth_percent": 0, "nitrogen": 0}, "nominal_atomic_percent": {"La": 1.82, "O": 69.65, "Ta": 19.73, "Zr": 8.8}, "method": "One cell of this glass, which learned potentials quenched from the melt and DFT then relaxed. One cell's values scatter about the glass's. Springs kept the hot anions from pairing. So fast a quench leaves more disorder than a real glass has, and the composition may really crystallise or unmix. VASP then calculated the cells in r²SCAN+rVV10 at one k-point, without spin. A cell counts as relaxed if no force is over 0.15 eV/Å. A learned potential proposes how the ions follow a strain or a field, and directions in which it slides are pinned. That can leave one cell's modulus a fifth too high. The moduli are Voigt's averages, an upper bound. Neighbours are counted within 1.32 times the cation's usual distance to its three nearest anions, and their means are over the cations. The mean bond length averages each kind of bond's median. The formation energy is from the elements' crystals and molecules, whose runs had their own cutoff and k-meshes, with no correction. The electrons' responses are plain r²SCAN's. The spectrum is of independent electrons on a finer mesh, with the empty bands raised by HSE06's shift. Tauc's line is fitted where α is 30,000 to 200,000 per cm, and no gap is given where it ends well below the cells' lowest transitions. The index is at 633 nm, from ε∞ in a finite field, with that spectrum's dispersion.", "check_against_measurements": {"summary": "Against measurements on dense films and bulk glasses of oxides and oxynitrides, this method's mean error, and its root-mean-square error in a change, were: density 1% low and 5% (45 cases); Young's modulus 18% low and 21% (29 cases); index 1% high and 3% (34 cases); dielectric constant κ 3% low and 37% (76 cases); Tauc gap 13% low and 23% (31 cases, and 1 with no value). Over amorphous materials of all sorts, they were 1% high and 2% for 50 bond lengths, and 1% high and 13% for 53 coordination numbers. No formation energy or thermal conductivity was compared.", "properties": {"density": {"bar": "met", "least_change_taken_as_resolved": "12%"}, "Young's modulus": {"bar": "missed, with an error in a change of 21% (23% among films), against a bar of 11% and 64% for predicting no change", "least_change_taken_as_resolved": "26%"}, "refractive index": {"bar": "missed, with an error in a change of 4.1% among films, against a bar of 3.5% and 19% for predicting no change", "least_change_taken_as_resolved": "7%"}, "dielectric constant κ": {"bar": "missed, with an error in a change of 37% (45% among films), against a bar of 15% and 90% for predicting no change", "least_change_taken_as_resolved": "57%"}, "Tauc gap": {"bar": "missed, with an error in a change of 23%, against a bar of 9% and 39% for predicting no change", "least_change_taken_as_resolved": "26%"}, "mean bond length": {"bar": "missed, with an error in a change of 2.7% among films, against a bar of 2% and 22% for predicting no change", "least_change_taken_as_resolved": "4%"}, "mean coordination number": {"bar": "missed, with an error in a change of 13% (15% among films), against a bar of 10% and 69% for predicting no change", "least_change_taken_as_resolved": "17%"}}}, "atoms_in_the_cell": {"La": 1, "O": 72, "Ta": 21, "Zr": 9}, "density_g_per_cm3": 6.838, "youngs_modulus_gpa": 100.621, "mean_coordination": 5.935, "mean_bond_length_angstrom": 2.036, "formation_energy_ev_per_atom": -3.219, "bulk_modulus_gpa": 78.794, "shear_modulus_gpa": 39.086, "failures": [], "structure_from_the_learned_potential": {"cubic_cell_side_angstrom": 11.349, "positions_angstrom": {"La": [[10.104, 1.038, 10.331]], "O": [[11.259, 8.257, 2.653], [2.914, 10.722, 9.16], [11.038, 2.44, 1.049], [9.178, 1.198, 4.331], [1.259, 0.422, 0.064], [10.334, 5.913, 2.658], [7.2, 2.021, 5.728], [8.182, 2.37, 10.847], [7.89, 6.647, 0.997], [3.009, 5.864, 3.607], [0.214, 6.193, 4.907], [6.761, 5.441, 7.504], [3.908, 9.312, 7.134], [8.476, 1.42, 8.254], [2.127, 2.933, 1.069], [4.337, 9.633, 3.055], [5.25, 7.011, 2.378], [10.482, 7.075, 11.289], [0.468, 1.793, 3.437], [6.528, 6.053, 10.067], [0.82, 10.664, 2.506], [2.07, 3.495, 4.656], [5.522, 0.113, 6.891], [3.302, 1.157, 5.45], [10.064, 3.893, 4.144], [5.982, 9.362, 9.004], [1.877, 2.647, 7.2], [8.699, 4.05, 1.608], [10.914, 1.549, 6.487], [10.817, 7.685, 8.515], [8.3, 8.258, 9.657], [4.779, 6.935, 8.191], [8.954, 3.471, 6.767], [3.575, 4.13, 8.86], [10.397, 10.325, 9.453], [4.138, 6.001, 11.25], [9.837, 9.981, 3.656], [1.216, 5.492, 1.269], [5.079, 3.542, 5.177], [8.992, 10.752, 6.337], [6.275, 2.995, 7.949], [7.361, 9.825, 4.369], [3.238, 5.448, 6.496], [7.683, 4.979, 4.811], [0.314, 9.419, 0.088], [1.096, 10.952, 5.248], [1.643, 5.271, 10.217], [9.624, 6.12, 6.482], [1.949, 8.326, 4.159], [7.666, 8.208, 6.773], [0.805, 2.887, 9.767], [5.306, 0.723, 9.467], [2.315, 8.207, 10.38], [3.659, 10.369, 0.478], [5.825, 8.293, 0.11], [2.576, 7.572, 1.748], [6.096, 4.623, 1.325], [8.834, 7.435, 4.263], [9.114, 9.254, 0.492], [6.05, 3.269, 10.4], [9.687, 0.187, 1.607], [5.886, 0.556, 3.653], [3.111, 0.928, 2.512], [10.783, 8.649, 5.737], [6.802, 10.559, 1.503], [4.481, 7.509, 5.106], [0.663, 5.229, 7.62], [7.81, 1.914, 2.348], [1.782, 7.631, 6.933], [7.673, 0.025, 10.202], [5.578, 1.731, 1.098], [10.364, 4.542, 11.083]], "Ta": [[2.433, 6.628, 0.031], [9.526, 5.745, 0.978], [5.997, 6.492, 0.66], [6.955, 3.003, 0.943], [1.44, 1.283, 1.867], [3.476, 4.571, 4.907], [6.941, 1.711, 9.413], [7.273, 3.891, 6.33], [4.743, 10.604, 8.329], [9.108, 1.286, 6.332], [0.02, 6.85, 6.884], [9.471, 5.674, 4.637], [10.589, 9.814, 1.674], [0.459, 9.539, 4.336], [3.894, 7.909, 3.289], [3.647, 7.501, 6.794], [2.203, 10.173, 10.788], [10.17, 8.573, 10.06], [0.765, 3.87, 0.107], [1.775, 3.938, 8.451], [8.66, 9.023, 5.385]], "Zr": [[1.01, 6.586, 3.065], [5.22, 1.358, 5.326], [7.982, 11.287, 3.078], [4.868, 0.025, 1.941], [6.824, 7.44, 8.406], [1.374, 1.659, 5.433], [7.242, 9.645, 11.044], [5.484, 4.621, 9.019], [9.777, 2.523, 2.799]]}}, "structure_relaxed_by_dft": {"cubic_cell_side_angstrom": 11.281, "positions_angstrom": {"La": [[10.133, 1.124, 10.121]], "O": [[11.215, 8.255, 2.647], [2.872, 10.655, 9.015], [11.006, 2.461, 0.979], [9.169, 1.207, 4.296], [1.229, 0.459, 0.005], [10.252, 5.891, 2.616], [7.162, 2.005, 5.692], [8.143, 2.237, 10.848], [7.852, 6.653, 1.008], [2.872, 5.78, 3.532], [0.173, 6.16, 4.885], [6.69, 5.434, 7.447], [4.012, 9.154, 7.015], [8.493, 1.498, 8.213], [2.16, 2.947, 0.971], [4.299, 9.514, 3.127], [5.233, 6.924, 2.429], [10.441, 7.074, 11.236], [0.504, 1.859, 3.372], [6.558, 6.005, 10.042], [0.851, 10.663, 2.451], [2.245, 3.463, 4.641], [5.568, 0.084, 6.842], [3.296, 1.07, 5.494], [10.01, 3.887, 4.07], [5.888, 9.275, 9.005], [1.907, 2.582, 7.138], [8.645, 4.028, 1.552], [10.885, 1.581, 6.437], [10.698, 7.61, 8.48], [8.256, 8.244, 9.611], [4.685, 6.779, 8.279], [8.894, 3.493, 6.63], [3.604, 3.93, 8.95], [10.497, 10.298, 9.366], [4.14, 5.955, 11.167], [9.779, 9.931, 3.647], [1.18, 5.495, 1.182], [5.094, 3.596, 5.233], [8.929, 10.718, 6.308], [6.235, 2.978, 7.899], [7.274, 9.76, 4.359], [3.056, 5.237, 6.693], [7.569, 4.96, 4.705], [0.362, 9.333, 0.105], [1.081, 10.899, 5.2], [1.68, 5.295, 10.063], [9.468, 6.113, 6.442], [1.927, 8.239, 4.183], [7.57, 8.183, 6.759], [0.82, 2.913, 9.612], [5.263, 0.704, 9.406], [2.345, 8.178, 10.239], [3.6, 10.316, 0.456], [5.759, 8.256, 0.157], [2.588, 7.543, 1.734], [6.047, 4.59, 1.347], [8.769, 7.418, 4.217], [9.102, 9.306, 0.451], [6.078, 3.243, 10.345], [9.638, 0.27, 1.669], [5.838, 0.544, 3.651], [3.11, 0.978, 2.556], [10.697, 8.602, 5.756], [6.765, 10.525, 1.498], [4.326, 7.025, 5.141], [0.536, 5.138, 7.558], [7.721, 1.941, 2.414], [1.736, 7.563, 7.009], [7.647, 11.25, 10.028], [5.505, 1.681, 1.103], [10.295, 4.537, 10.918]], "Ta": [[2.436, 6.618, 11.266], [9.47, 5.716, 0.922], [5.961, 6.453, 0.679], [6.882, 2.955, 0.961], [1.468, 1.33, 1.804], [3.515, 4.671, 4.967], [6.915, 1.688, 9.354], [7.173, 3.907, 6.257], [4.706, 10.537, 8.255], [9.07, 1.334, 6.265], [11.231, 6.769, 6.853], [9.365, 5.642, 4.586], [10.549, 9.838, 1.687], [0.429, 9.454, 4.351], [3.831, 7.774, 3.306], [3.577, 7.365, 6.868], [2.152, 10.129, 10.666], [10.143, 8.571, 10.008], [0.78, 3.886, 0.009], [1.856, 3.952, 8.295], [8.583, 8.982, 5.385]], "Zr": [[0.964, 6.533, 3.024], [5.19, 1.36, 5.326], [7.901, 11.24, 3.096], [4.79, 11.252, 1.967], [6.775, 7.408, 8.41], [1.392, 1.652, 5.364], [7.189, 9.604, 10.984], [5.446, 4.602, 8.986], [9.726, 2.509, 2.717]]}}, "run_times": ["melt and quench on the learned potential PET-MAD-S 1.6 (with VASP's single points, to correct its pressure), 6 runs (102 to 103 atoms): 4,462 to 7,096 s each on 4 vCPUs (AMD EPYC, Intel Xeon).", "r²SCAN+rVV10 relaxation in VASP, 6 runs (102 to 103 atoms): 662 to 1,986 s each on 16 vCPUs (AMD EPYC, Intel Xeon).", "r²SCAN response to a field in VASP, 4 runs (102 atoms): 2,034 to 2,874 s each on 16 vCPUs (AMD EPYC, Intel Xeon).", "r²SCAN+rVV10 force constants in VASP, 4 runs (102 atoms): 489 to 1,065 s each on 16 vCPUs (AMD EPYC, Intel Xeon).", "r²SCAN+rVV10 elastic constants in VASP, 6 runs (102 to 103 atoms): 600 to 1,376 s each on 16 vCPUs (AMD EPYC).", "HSE06 levels in VASP, 4 runs (102 atoms): 270 to 503 s each on 16 vCPUs (AMD EPYC, Intel Xeon).", "r²SCAN optical spectrum in VASP, 4 runs (102 atoms): 580 to 1,138 s each on 16 vCPUs (AMD EPYC, Intel Xeon).", "r²SCAN response to a field in VASP (again, by damped steps, as the Born charges had missed their sum rule) (102 atoms): 2,576 s on 16 vCPUs (AMD EPYC)."]}